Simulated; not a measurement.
{"formula": "Sc3CuSi2", "space_group": "Pnma", "property": "electric field gradients and quadrupole couplings", "method": {"name": "r²SCAN", "program": "dft", "known_error": "In our tests on 74 crystals, 83 quadrupole couplings of various elements lay typically 10% from the measured ones, and within 25% four times in five, though small ones can be far off."}, "notes": ["The gradients are for atoms at rest. Vzz is the tensor's principal value of largest size. A coupling is the size of eQVzz/h, for the isotope's tabulated quadrupole moment Q (Stone, IAEA, INDC(NDS)-0833, 2021). A site's number counts its element's sites in the structure's order."], "structure": {"cell": {"a": 10.612, "b": 3.968, "c": 10.482}, "sites": [["Sc", "4c", 0.0544, 0.25, 0.1204], ["Sc", "4c", 0.212, 0.25, 0.8037], ["Sc", "4c", 0.3734, 0.25, 0.0655], ["Cu", "4c", 0.1317, 0.25, 0.3638], ["Si", "4c", 0.3085, 0.25, 0.5019], ["Si", "4c", 0.4804, 0.25, 0.814]], "relaxed_in": "r²SCAN", "starting_structure": "a calculated one from the Alexandria database"}, "values": {"sites": {"Sc1": {"Vzz_1e21_V_per_m2": -0.85, "asymmetry": 0.57, "isotope": "45Sc", "quadrupole_coupling_size_MHz": 4.53, "highest_NQR_line_MHz": 0.938}, "Sc2": {"Vzz_1e21_V_per_m2": 2.51, "asymmetry": 0.33, "isotope": "45Sc", "quadrupole_coupling_size_MHz": 13.4, "highest_NQR_line_MHz": 2.83}, "Sc3": {"Vzz_1e21_V_per_m2": 1.16, "asymmetry": 0.77, "isotope": "45Sc", "quadrupole_coupling_size_MHz": 6.2, "highest_NQR_line_MHz": 1.24}, "Cu": {"Vzz_1e21_V_per_m2": 3.57, "asymmetry": 0.24, "Vzz_axis": "at 79° to its shortest bond (to Si)", "isotope": "63Cu", "quadrupole_coupling_size_MHz": 19.0, "highest_NQR_line_MHz": 9.6}, "Si1": {"Vzz_1e21_V_per_m2": 2.08, "asymmetry": 0.73}, "Si2": {"Vzz_1e21_V_per_m2": -0.98, "asymmetry": 0.37}}}, "ground_state": {"method": "r²SCAN", "program": "dft", "energy_above_hull_meV_per_atom": 30, "magnetic_order": "none"}, "notes_on_the_results": {"notes": ["By Löwdin's projections, Cu's d orbitals hold 9.65 electrons, and dxy + dx²−y² − (dxz + dyz)/2 − dz² is −0.04, with z along the axis of Vzz. These counts move charge from anions to cations, so they compare only between sites with like neighbours, and to about 0.03 electron. A positive imbalance makes Vzz more positive, but uneven p orbitals, which aren't counted, often outweigh it.", "At Sc1, Sc2, Sc3, Si1 and Si2, a coarser mesh of k-points may change the gradient by up to a quarter, or by 0.04 × 10²¹ V/m² where it is small."]}, "run_times": {"this_property": ["r²SCAN single point with electric field gradients, 2 runs (24 atoms): 24 s (224 k-points) and 32 s (450 k-points) on 16 vCPUs (AMD EPYC).", "r²SCAN single point (24 atoms, 224 k-points): 36 s on 16 vCPUs (AMD EPYC).", "Together these used 25 vCPU-minutes."]}}